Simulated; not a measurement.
{"formula": "Zn2Fe3CrO8", "space_group": "R-3m", "property": "lattice thermal conductivity", "of": {"temperature_K": 600}, "method": {"name": "the phonons' Boltzmann equation with three-phonon, four-phonon and isotope scattering but none by spins, and wave-like tunnelling between branches, on forces from r²SCAN+U", "program": "The DFT code, phono3py 4.13 and FourPhonon 1.3, with our own scripts for the force constants", "known_error": "In our test of r²SCAN near 300 K on 44 crystals that are bonded in three dimensions, it lay typically 13% above single crystals' measured values and 50% above polycrystals', and one in ten was off by a factor of 2. None of those was a metal or a magnet, or held hydrogen."}, "notes": ["The crystal is taken as perfectly ordered, and any mixing of its elements on one kind of site, as in a solid solution, would usually lower the conductivity, and greatly if their masses differ widely.", "The conductivity is a mean over directions, for the perfect lattice as it is at 0 K, whether or not that survives to this temperature.", "The force constants were fitted to the forces in 86 randomly displaced supercells, with Born charges found by perturbation theory with PBEsol+U, on the crystal as relaxed in that, with a U of 2.8 eV on Cr and 3.5 eV on Fe.", "The forces are those of the ferrimagnetic state that was calculated, at 0 K. Heat that the spins carry is left out, and so is their scattering of phonons. That scattering would lower the lattice's part, above all where the spins are disordered. In our test at 300 K, MnF₂, MnO and MnTe, and NiO and Fe₂O₃ with a U, came out at 0.7 to 1.4 times their measured conductivities, but Cr₂O₃ at 3.4 times.", "The strongest bonds set the cubic forces' share, which says little of a loosely held atom.", "The carriers' medians are weighted by the heat that each mode carries, and that of the free path needn't be the product of the other two. These medians follow whichever modes still carry the heat, so more scattering can raise them.", "Branches are counted from the lowest at each wavevector.", "The phonons' mesh has 729 wavevectors, and a listed mode's share of the heat is that of all its equivalent wavevectors together. The modes nearest Γ also stand for the longer waves that the mesh misses, so their shares, and those of the lowest frequencies, depend on the mesh.", "Tunnelling between branches is in the conductivity, and is left out of the shares of the heat and of the medians.", "An element's sites are numbered in the order in which the structure lists them.", "The heat capacity and the diffusivity too are the vibrations' alone.", "Wavevectors q are in the reciprocal axes of the conventional cell.", "The remaining notes are on the crystal's structure and ground state.", "In our tests on oxides, the gap in r²SCAN with a U missed measured ones by 0.5 eV on average, and was about as often too wide as too narrow.", "r²SCAN+U can choose the wrong magnetic order, or give one to a crystal that really has none."], "values": {"conductivity_W_per_m_K": 9.8, "conductivity_by_axis_W_per_m_K": {"a": 9.7, "b": 9.7, "c": 10}, "isotopically_pure_conductivity_W_per_m_K": 9.9, "conductivity_in_100_nm_grains_W_per_m_K": 5.6, "frequency_below_which_heat_is_carried_in_100_nm_grains_cm-1": {"50%": 90, "90%": 234}, "percent_of_heat_by_the_lowest_three_branches_in_100_nm_grains": 77, "lattice_thermal_diffusivity_mm2_per_s": 2.7, "isochoric_heat_capacity_MJ_per_m3_K": 3.62, "heat_carriers": {"median_free_path_nm": 80, "median_speed_km_per_s": 3.6, "median_lifetime_ps": 16, "percent_of_heat_capacity_that_carries_half_the_heat": 0.38}, "frequency_below_which_heat_is_carried_cm-1": {"50%": 64, "90%": 180}, "percent_of_heat_by_frequency_cm-1": {"0 to 25": 4, "25 to 50": 22, "50 to 75": 33, "75 to 100": 17, "100 to 125": 11, "125 to 150": 2, "150 to 175": 1, "175 to 200": 2, "200 to 225": 2, "225 to 250": 2, "over 250": 4}, "percent_of_heat_by_branch": {"1": 26, "2": 37, "3": 24, "4": 1, "5": 1, "6": 0, "7 to 42": 11}, "modes_that_carry_the_most_heat": [{"branch": 3, "at": "q = (1/9, 0, 0)", "equivalent_wavevectors": 6, "frequency_cm-1": 54, "speed_km_per_s": 7.4, "lifetime_ps": 36, "percent_of_heat": 8.3}, {"branch": 2, "at": "q = (1/9, 0, 0)", "equivalent_wavevectors": 6, "frequency_cm-1": 28, "speed_km_per_s": 3.9, "lifetime_ps": 89, "percent_of_heat": 5.6}, {"branch": 1, "at": "q = (1/9, 0, 0)", "equivalent_wavevectors": 6, "frequency_cm-1": 25, "speed_km_per_s": 3.5, "lifetime_ps": 74, "percent_of_heat": 3.9}, {"branch": 2, "at": "q = (1/9, 0, 1/3)", "equivalent_wavevectors": 6, "frequency_cm-1": 43, "speed_km_per_s": 4.1, "lifetime_ps": 55, "percent_of_heat": 3.6}, {"branch": 2, "at": "q = (0, 1/9, 1/3)", "equivalent_wavevectors": 6, "frequency_cm-1": 42, "speed_km_per_s": 3.9, "lifetime_ps": 58, "percent_of_heat": 3.5}, {"branch": 3, "at": "q = (0, 0, 1/3)", "equivalent_wavevectors": 2, "frequency_cm-1": 58, "speed_km_per_s": 7.4, "lifetime_ps": 33, "percent_of_heat": 3.1}, {"branch": 3, "at": "q = (1/9, 0, 1/3)", "equivalent_wavevectors": 6, "frequency_cm-1": 77, "speed_km_per_s": 7.0, "lifetime_ps": 16, "percent_of_heat": 3.1}, {"branch": 1, "at": "q = (0, 1/9, 1/3)", "equivalent_wavevectors": 6, "frequency_cm-1": 42, "speed_km_per_s": 4.0, "lifetime_ps": 48, "percent_of_heat": 3.0}], "heat_capacity_weighted_anharmonic_linewidth_percent_of_frequency": 3.2, "cubic_forces_at_classical_thermal_displacements_percent_of_harmonic": 23, "four_phonon_percent_of_heat_carrying_phonons_scattering": 9, "tunnelling_percent_of_conductivity": 6}, "structure": {"cell": {"a": 5.958, "c": 14.552}, "sites": [["Zn", "6c", 0, 0, 0.3745], ["Fe", "9d", 0.5, 0, 0.5], ["Cr", "3a", 0, 0, 0], ["O", "6c", 0, 0, 0.2399], ["O", "18h", 0.1522, 0.8478, 0.0851]], "relaxed_in": "r²SCAN+U (U = 2.5 eV on Fe and 1 eV on Cr)", "starting_structure": "a calculated one from the Materials Project"}, "ground_state": {"method": "r²SCAN+U", "program": "dft", "energy_above_hull_meV_per_atom": 0, "magnetic_order": "ferrimagnetic"}, "notes_on_the_results": {"notes": ["The conductivity would be 9% higher without four-phonon scattering, and unchanged in the relaxation-time approximation.", "Our own correction for the longest sound waves, which phono3py's mesh samples poorly, gives 16% of the conductivity.", "The grains' walls are taken to scatter every phonon. The conductivity in grains includes 0.60 W/(m K) of tunnelling, which was calculated again with the walls' scattering added to the modes' widths.", "Tunnelling isn't calculated again for the mean values without four-phonon scattering and with one isotope of each element, but is held at 0.60 W/(m K).", "By the fitted force constants, the lowest optical mode at Γ is 125 cm⁻¹, moving the atoms mostly perpendicular to c, with 93% of its kinetic energy on Fe; and the lowest mode of the waves that double the cell, at q = (1/2, 0, 1/2), is 94 cm⁻¹, with 42% of its kinetic energy on Fe, 25% on Zn, 22% on O (16% on O2) and 11% on Cr. A mode can be low because its atoms are heavy, so these shares needn't show which atom is held most loosely.", "A separate calculation of its harmonic spectrum, by frozen waves, found no imaginary mode at its own wavevectors."]}, "run_times": {"this_property": ["Drawing of randomly displaced supercells: 2 s on 4 vCPUs (AMD EPYC).", "r²SCAN+U single point, 90 runs (spin-polarised): from 12 s (42 atoms, 12 k-points) to 46 s (70 atoms, 12 k-points) on 16 vCPUs (AMD EPYC), summing to 38 min.", "PBEsol+U single point (14 atoms, 4×4×4 k-mesh, spin-polarised): 17 s on 4 vCPUs (Intel Xeon Platinum 8124M).", "PBEsol+U single point (14 atoms, 7×7×7 k-mesh, spin-polarised): 7 s on 16 vCPUs (AMD EPYC).", "PBEsol+U relaxation (14 atoms, 4×4×4 k-mesh, spin-polarised, 5 steps): 14 s on 4 vCPUs (Intel Xeon 6975P-C).", "PBEsol+U single point with band energies, 2 runs (14 atoms, 7×7×7 k-mesh, spin-polarised): 29 s (bands at 31 k-points) and 43 s (bands at 62 k-points) on 4 vCPUs (Intel Xeon).", "PBEsol+U DFPT permittivity and Born charges with their ground state (14 atoms, 5×5×5 k-mesh, further k-points of its own for the field's response, spin-polarised): 21 s on 16 vCPUs (AMD EPYC).", "phono3py and FourPhonon, phonon Boltzmann transport with three-phonon scattering and randomly sampled four-phonon processes, after a fit of force constants to given forces (14 atoms, 729 three-phonon q-points): 5.5 min on 16 vCPUs (AMD EPYC).", "Together these used 12 vCPU-hours."]}}